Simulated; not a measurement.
{"formula": "HfVB3", "space_group": "Cmcm", "property": "plasma frequency and Fermi velocity", "method": {"name": "r²SCAN", "program": "The DFT code and BoltzTraP2 26.3.1", "known_error": "In our tests on 28 metals, its plasma frequencies missed the measured ones by 13% in the median and were mostly too high, most of all in the magnets Fe and FeSn, at 1.7 and 2.6 times the measured."}, "notes": ["BoltzTraP2 interpolated the bands from 943 irreducible k-points. The sums over the Fermi surface are at 300 K, without spin–orbit coupling. The plasma frequency is Drude's, unscreened. All electrons are taken to have one mean free path λ, which isn't calculated. Correlations that make electrons heavier are left out."], "structure": {"cell": {"a": 3.293, "b": 18.906, "c": 3.082}, "sites": [["Hf", "4c", 0, 0.0733, 0.25], ["V", "4c", 0, 0.7932, 0.25], ["B", "4c", 0, 0.3776, 0.25], ["B", "4c", 0, 0.4759, 0.25], ["B", "4c", 0, 0.6724, 0.25]], "relaxed_in": "r²SCAN", "starting_structure": "a calculated one from the Alexandria database"}, "values": {"plasma_frequency_eV": 3.34, "rms_fermi_velocity_1e5_m_per_s": 4.64, "resistivity_times_mean_free_path_1e-16_ohm_m2": 22.6, "lowest_plasma_frequency_eV": 3.15, "highest_plasma_frequency_eV": 3.61, "resistivity_times_mean_free_path_along_best_axis_1e-16_ohm_m2": 18.4, "resistivity_times_mean_free_path_along_worst_axis_1e-16_ohm_m2": 27.6}, "ground_state": {"method": "r²SCAN", "program": "dft", "energy_above_hull_meV_per_atom": 88, "magnetic_order": "none"}, "notes_on_the_results": {"notes": ["The plasma frequency is 3.61 eV along c, 3.23 along a and 3.15 along b, with a root mean square of 3.34. On their own k-mesh, these sums have 0.19 states per eV and atom at the Fermi level.", "The resistivity times λ is 18.4 × 10⁻¹⁶ Ω m² along c, 23.6 along a and 27.6 along b, with a harmonic mean of 22.6."]}, "run_times": {"this_property": ["r²SCAN single point with band energies, 5 runs (10 atoms, 528 k-points): from 9 s (bands at 320 k-points) to 13 s (bands at 943 k-points) on 16 vCPUs (AMD EPYC), summing to 51 s.", "BoltzTraP2, band interpolation and Boltzmann transport, 3 runs (10 atoms): from 3 s (4 bands, 146 irreducible k-points) to 7 s (5 bands, 943 irreducible k-points) on 4 vCPUs (AMD EPYC), summing to 13 s.", "Together these used 14 vCPU-minutes."]}}